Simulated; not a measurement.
{"formula": "Sr2RhCu3Sb4", "space_group": "P-4m2", "property": "electric field gradients and quadrupole couplings", "method": {"name": "r²SCAN", "program": "dft", "known_error": "In our tests on 74 crystals, 83 quadrupole couplings of various elements lay typically 10% from the measured ones, and within 25% four times in five, though small ones can be far off."}, "notes": ["The gradients are for atoms at rest. Vzz is the tensor's principal value of largest size. A coupling is the size of eQVzz/h, for the isotope's tabulated quadrupole moment Q (Stone, IAEA, INDC(NDS)-0833, 2021). A site's number counts its element's sites in the structure's order.", "Spin–orbit coupling is left out, which can move the gradients at and beside Sb. In our tests it moved some heavy elements' by next to nothing, and Bi's in Bi₂Se₃ by over half."], "caution": "Some of these results are doubtful; see the notes after them.", "values": {"sites": {"Sr": {"Vzz_1e21_V_per_m2": -1.01, "asymmetry": 0.38, "isotope": "87Sr", "quadrupole_coupling_size_MHz": 7.46, "highest_NQR_line_MHz": 1.23}, "Rh": {"Vzz_1e21_V_per_m2": 1.24, "asymmetry": 0.0}, "Cu1": {"Vzz_1e21_V_per_m2": 0.45, "asymmetry": 0.0, "Vzz_axis": "along c", "isotope": "63Cu", "quadrupole_coupling_size_MHz": 2.37, "highest_NQR_line_MHz": 1.19}, "Cu2": {"Vzz_1e21_V_per_m2": -0.89, "asymmetry": 0.38, "Vzz_axis": "along c (towards a neighbouring Sb)", "isotope": "63Cu", "quadrupole_coupling_size_MHz": 4.73, "highest_NQR_line_MHz": 2.42}, "Sb1": {"Vzz_1e21_V_per_m2": -26.6, "asymmetry": 0.0, "isotope": "121Sb", "quadrupole_coupling_size_MHz": 350, "highest_NQR_line_MHz": 105}, "Sb2": {"Vzz_1e21_V_per_m2": -24.0, "asymmetry": 0.0, "isotope": "121Sb", "quadrupole_coupling_size_MHz": 316, "highest_NQR_line_MHz": 94.7}, "Sb3": {"Vzz_1e21_V_per_m2": -2.36, "asymmetry": 0.02, "isotope": "121Sb", "quadrupole_coupling_size_MHz": 31.0, "highest_NQR_line_MHz": 9.3}}}, "structure": {"cell": {"a": 4.628, "c": 10.464}, "sites": [["Sr", "2g", 0, 0.5, 0.2397], ["Rh", "1a", 0, 0, 0], ["Cu", "1b", 0.5, 0.5, 0], ["Cu", "2g", 0, 0.5, 0.6295], ["Sb", "1c", 0.5, 0.5, 0.5], ["Sb", "1d", 0, 0, 0.5], ["Sb", "2g", 0, 0.5, 0.8765]], "relaxed_in": "r²SCAN", "starting_structure": "a calculated one from the Alexandria database"}, "ground_state": {"method": "r²SCAN", "program": "dft", "energy_above_hull_meV_per_atom": 121, "magnetic_order": "none"}, "notes_on_the_results": {"notes": ["By Löwdin's projections, Cu1's d orbitals hold 9.77 electrons, and dxy + dx²−y² − (dxz + dyz)/2 − dz² is 0.00, with z along the axis of Vzz; Cu2's d orbitals hold 9.75 electrons, and dxy + dx²−y² − (dxz + dyz)/2 − dz² is 0.00, with z along the axis of Vzz. These counts move charge from anions to cations, so they compare only between sites with like neighbours, and to about 0.03 electron. A positive imbalance makes Vzz more positive, but uneven p orbitals, which aren't counted, often outweigh it.", "At Sr, Rh, Sb1, Sb2 and Sb3, a coarser mesh of k-points may change the gradient by up to a quarter, or by 0.04 × 10²¹ V/m² where it is small."]}, "run_times": {"this_property": ["r²SCAN single point with electric field gradients (10 atoms, 1,800 k-points): 73 s on 16 vCPUs (Intel Xeon).", "r²SCAN single point with electric field gradients (10 atoms, 784 k-points): 1.7 min on 4 vCPUs (Intel Xeon).", "r²SCAN single point (10 atoms, 384 k-points): 91 s on 4 vCPUs (Intel Xeon).", "Together these used 32 vCPU-minutes."]}}